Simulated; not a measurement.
{"film": "amorphous SnO₂", "guest": "Ni", "charge": "+2", "method": "Plane-wave PAW DFT in our DFT code, at Γ, in fixed periodic cells with one added atom of the guest. Many starts were proposed by a learned potential, and r²SCAN found every structure here, with a cutoff of 330 eV, coarse grids and a held total spin. Energies are single points at those structures, with a free spin and the program's search for lower electronic states, in r²SCAN, r²SCAN+rVV10 and PBEsol at 570 eV, and in HSE06 and DD-PBE0 at 510 eV. (The cutoffs are smooth, and the program's warnings quote their upper ends, 10% higher.) Another method may prefer another site, spin or path than r²SCAN's. DD-PBE0 is PBE0 with 1/ε∞ of exact exchange, here 0.23. A full shell with a wide gap was tested for a magnetic state only in r²SCAN. There is no spin–orbit coupling, and no thermal or zero-point term. A cell's highest filled and lowest empty Kohn–Sham levels are given where they lie at the guest, shifted for its images, which can put them outside the gap.", "cells": "The film is modelled by 6 periodic cells, with no surface, which were chosen from 8 for a low energy and a wide gap. First the learned potential PET-MAD-S 1.6 quenched them from the melt at a median rate of about 60 K/ps, with springs to keep hot anions from pairing. r²SCAN, in an earlier build of our DFT code, then aged each by keeping whichever of over 100 local disturbances lowered it, and r²SCAN+rVV10 relaxed it to zero stress. This record uses 2 of them.", "check_against_measurements": "This film and charge haven't been checked. In the method's main check, which it missed, singly charged ions' barriers in SiO₂ and As₂Se₃ were about a quarter too low. Six looser comparisons were from 56% too low to 31% too high, and four disputed or doubtful measurements were missed by factors of 2 to 9.", "known_errors": "Cells' barriers scatter by a median 21% of their mean. A missed chain leaves a barrier too high, and a missed site too low. Searched twice as hard from another seed, 11 barriers under 2.8 eV moved by a mean of 7% (37% at worst). Higher ones are usually too high: 11 moved by a mean of 12% (39% at worst), mostly downwards. The RPA, at r²SCAN's structures, differed from 113 full shells' barriers by a mean of 4%, and VASP's r²SCAN from 14 barriers by 1%. In cells four times as large, 9 barriers at charge +1 moved by a mean of 1.4%, and 3 other saddles weren't found again. Real films have rarer and deeper traps, and other defects, than a few small cells do.", "film_alone": {"atoms_in_a_cell": {"O": 70, "Sn": 35}, "density_g_per_cm3": 6.86, "r²SCAN_permittivity_at_Γ_as_a_median_of_three_cells": {"static": 14.66, "optical": 4.26}, "gap_at_Γ_eV": {"r²SCAN": 1.22, "r²SCAN+rVV10": 1.19, "PBEsol": 0.62, "HSE06": 2.26, "DD-PBE0": 2.8}}, "definitions": "A cell's barrier is the highest top on the lowest chain of hops found that takes the guest from its lowest site to a site at least 10 Å away, and counts from the lowest site. The search, in r²SCAN, pulled the guest from the low sites in many directions, ran elastic bands between some of them, converged the saddles that mattered, and relaxed to both sides of each. The other methods were run only at the first site and r²SCAN's one or two highest tops, so they can miss their own highest. It's that atom's own barrier, with no field and no other defect. The charge is the whole cell's, and the barrier has no correction for its images. The film's strain energy is that of its atoms as they stand, with the guest taken away, over the untouched film. Its lasting change compares the last site with the first, each emptied and relaxed. Two of the film's atoms count as bonded up to 0.33 Å over their covalent radii's sum, unless both are Si, Ge, B or P and they share two or more N, O or C neighbours. A bond is listed as broken or made only if their distance also changes by over 0.5 Å, and a metal's contacts with metals, Si or Ge aren't listed.", "this_charge's_mean_energy_over_the_stablest_at_mid-gap_eV": {"r²SCAN": 0.0, "HSE06": 0.0}, "mean_barrier_eV": {"r²SCAN": 3.4, "r²SCAN+rVV10": 3.4, "PBEsol": 3.14, "HSE06": 3.33, "DD-PBE0": 3.35}, "methods_spread_percent_of_r²SCAN's": 8, "methods_agree_on_the_cells'_order": true, "rates": {"about": "log₁₀ of the rate a second of such a move, from each method's mean barrier, with an assumed prefactor of 10¹³ a second, no field, and the film and the charge unchanged. An error of 0.2 eV is 1.5 powers of ten at 400 °C.", "100 °C": {"r²SCAN": -32.9, "r²SCAN+rVV10": -32.9, "PBEsol": -29.4, "HSE06": -32.0, "DD-PBE0": -32.2, "r²SCAN's_slowest_and_fastest_cells": [-40.5, -25.4]}, "400 °C": {"r²SCAN": -12.5, "r²SCAN+rVV10": -12.5, "PBEsol": -10.5, "HSE06": -11.9, "DD-PBE0": -12.1, "r²SCAN's_slowest_and_fastest_cells": [-16.7, -8.3]}}, "by_cell": {"cell 1": {"search": "17 paths that a learned potential proposed, 460 pulls and 20 bands met 218 sites and 65 converged saddles, in 17,441 force calls, of which the last 5,019 gained little or nothing. It had gone on from a lower site that was found after it first ended.", "barrier_eV": {"r²SCAN": 2.84, "r²SCAN+rVV10": 2.87, "PBEsol": 2.78, "HSE06": 2.5, "DD-PBE0": 2.56}, "r²SCAN": {"lowest_site": {"film's_bonds_changed": {"broken": {"Sn–O": 3}, "made": {"Sn–O": 3}}, "neighbours_Å": "O 1.95, O 2.00, O 2.01, O 2.02, O 2.03", "guest's_Bader_charge_e": 1.29, "cell's_moment_μB": 2.0, "guest's_Hirshfeld_moment_μB": 1.66, "highest_filled_level": {"over_the_film's_valence_edge_eV": -0.0, "share_on_the_guest": 0.4}, "film's_strain_energy_eV": 1.88, "atoms_within_3.6_Å_of_the_guest_xyz": "O -1.11 0.17 1.59; O 0.94 -1.74 0.25; O 1.13 1.37 0.93; O 1.28 0.44 -1.50; O -1.32 -0.09 -1.54; Sn -0.61 2.27 1.68; Sn -0.29 0.96 -2.85; Sn 2.38 -1.34 -1.34; O -1.99 2.37 0.16; Sn 2.62 1.77 -0.49; Sn -2.77 -0.88 1.61; O 2.56 -0.71 2.18; O 3.54 -0.03 -0.25; Sn 0.11 -3.56 -0.48; Sn 1.54 -2.37 2.22"}, "highest_top": {"distance_from_the_lowest_site_Å": 5.8, "film's_bonds_changed_since_then": {"broken": {"Sn–O": 11}, "made": {"Sn–O": 7}}, "neighbours_Å": "O 1.95, O 2.04, O 2.13, O 2.24, O 2.28, O 2.47", "guest's_Bader_charge_e": 1.37, "cell's_moment_μB": 2.0, "guest's_Hirshfeld_moment_μB": 1.72, "highest_filled_level": {"over_the_film's_valence_edge_eV": 0.34, "share_on_the_guest": 0.51}, "film's_strain_energy_eV": 5.54, "atoms_within_3.6_Å_of_the_guest_xyz": "O -0.54 -0.74 1.72; O -0.54 -1.87 -0.62; O 1.07 1.82 0.26; O -0.91 0.79 -1.89; O 2.03 -1.04 -0.01; O -1.85 1.59 0.40; O 1.40 0.41 -2.21; Sn 0.55 2.19 -1.68; Sn -1.05 -2.61 1.29; Sn 1.47 -2.78 -0.86; O 2.17 -0.52 2.77"}, "hops": [{"top_eV": 1.67, "neighbours_at_the_top_Å": "O 1.91, O 1.95, O 1.98, O 2.04", "next_site_eV": 0.53, "neighbours_there_Å": "O 1.88, O 1.95, O 2.06, O 2.10, O 2.12", "guest_moves_Å": 2.8, "film's_largest_move_Å": 1.4, "lesser_sites_passed": 3}, {"top_eV": 1.78, "top_is": "the highest point of a pull or a band, as no saddle converged", "neighbours_at_the_top_Å": "O 1.85, O 1.94, O 2.13, O 2.36", "next_site_eV": 0.51, "neighbours_there_Å": "O 1.98, O 2.01, O 2.04, O 2.14, O 2.17, O 2.21", "guest_moves_Å": 1.0, "film's_largest_move_Å": 1.1}, {"top_eV": 1.84, "neighbours_at_the_top_Å": "O 2.00, O 2.04, O 2.05, O 2.24, O 2.27", "next_site_eV": 0.67, "neighbours_there_Å": "O 1.93, O 1.94, O 1.97, O 1.98", "guest_moves_Å": 0.4, "film's_largest_move_Å": 1.1, "lesser_sites_passed": 3}, {"top_eV": 2.46, "neighbours_at_the_top_Å": "O 1.78, O 1.78, O 2.01", "next_site_eV": 0.65, "neighbours_there_Å": "O 1.96, O 2.04, O 2.06, O 2.06, O 2.09, O 2.12", "guest_moves_Å": 5.4, "film's_largest_move_Å": 1.1, "lesser_sites_passed": 5}, {"top_eV": 2.84, "neighbours_at_the_top_Å": "O 1.95, O 2.04, O 2.13, O 2.24, O 2.28, O 2.47", "next_site_eV": 0.84, "neighbours_there_Å": "O 1.85, O 1.91, O 1.94, O 2.01, O 2.42, Sn 2.65", "guest_moves_Å": 5.5, "film's_largest_move_Å": 0.8, "lesser_sites_passed": 17}, {"top_eV": 2.14, "neighbours_at_the_top_Å": "O 1.88, O 1.90, O 1.90, O 2.06", "next_site_eV": 1.71, "neighbours_there_Å": "O 1.96, O 1.98, O 1.99, O 2.12, O 2.16, O 2.16", "guest_moves_Å": 3.9, "film's_largest_move_Å": 1.7, "lesser_sites_passed": 2}], "film's_bonds_changed_at_the_end": {"broken": {"Sn–O": 10}, "made": {"Sn–O": 7}}, "lasting_change_in_the_film_eV": -0.11}}, "cell 2": {"search": "16 paths that a learned potential proposed, 1197 pulls and 25 bands met 458 sites and 110 converged saddles, in 42,289 force calls, of which the last 9,722 gained little or nothing. It had gone on from a lower site that was found after it first ended.", "barrier_eV": {"r²SCAN": 3.96, "r²SCAN+rVV10": 3.94, "PBEsol": 3.51, "HSE06": 4.17, "DD-PBE0": 4.13}, "r²SCAN": {"lowest_site": {"film's_bonds_changed": {"broken": {"Sn–O": 23}, "made": {"Sn–O": 16}}, "neighbours_Å": "O 1.92, O 2.02, O 2.04, O 2.05, O 2.18, O 2.34", "guest's_Bader_charge_e": 1.32, "cell's_moment_μB": 2.0, "guest's_Hirshfeld_moment_μB": 1.65, "highest_filled_level": {"over_the_film's_valence_edge_eV": 0.42, "share_on_the_guest": 0.41}, "film's_strain_energy_eV": 2.14, "atoms_within_3.6_Å_of_the_guest_xyz": "O -0.41 -1.58 -1.01; O 1.44 0.14 -1.41; O -1.41 0.80 -1.23; O 0.20 1.67 1.17; O 1.59 -1.25 0.80; O -0.75 -1.31 1.80; Sn 2.97 -0.23 -0.23; Sn 0.48 -3.02 0.02; O -2.96 -0.93 0.31; Sn -1.49 -0.97 -2.60; O 0.75 2.68 -1.48; Sn -3.08 1.05 -0.02; O -2.39 1.08 2.04; Sn 0.98 -1.65 2.74; O 2.93 1.68 0.23; Sn 1.31 3.13 0.42; Sn 1.40 1.42 -2.93; Sn -0.65 1.79 2.99; O 0.86 0.26 3.45"}, "highest_top": {"distance_from_the_lowest_site_Å": 8.3, "film's_bonds_changed_since_then": {"broken": {"Sn–O": 14}, "made": {"Sn–O": 16}}, "neighbours_Å": "O 1.82, O 1.97, O 1.97, O 2.06", "guest's_Bader_charge_e": 1.19, "cell's_moment_μB": 2.0, "guest's_Hirshfeld_moment_μB": 1.6, "highest_filled_level": {"over_the_film's_valence_edge_eV": -0.04, "share_on_the_guest": 0.66}, "film's_strain_energy_eV": 3.88, "atoms_within_3.6_Å_of_the_guest_xyz": "O -1.17 0.28 -1.36; O 0.76 1.80 -0.24; O 1.88 -0.52 -0.30; O -0.27 -1.20 1.66; O -0.23 -2.44 -0.87; Sn 1.87 -0.79 1.73; Sn -0.37 2.09 -1.93; Sn -2.36 -0.54 1.69; O -1.52 1.19 2.29; O 1.34 1.01 2.53; O -2.45 -1.82 0.23; Sn -2.10 -1.52 -1.76; Sn 2.65 1.42 -0.95; Sn 1.80 -2.58 -1.11; Sn -0.55 -3.20 1.08; O 1.79 -2.81 0.95; O 0.98 -0.73 -3.29; O 1.48 1.73 -2.77"}, "hops": [{"top_eV": 3.87, "neighbours_at_the_top_Å": "O 1.88, O 1.96, O 1.98, O 2.02, Sn 2.64", "next_site_eV": 2.34, "neighbours_there_Å": "O 1.93, O 1.95, O 2.00, O 2.02, O 2.21, O 2.31", "guest_moves_Å": 4.2, "film's_largest_move_Å": 1.2, "lesser_sites_passed": 4}, {"top_eV": 3.67, "neighbours_at_the_top_Å": "O 1.79, O 1.85, O 1.87", "next_site_eV": 3.33, "neighbours_there_Å": "O 1.87, O 1.91, O 2.05, O 2.12, O 2.27", "guest_moves_Å": 2.2, "film's_largest_move_Å": 0.4}, {"top_eV": 3.67, "neighbours_at_the_top_Å": "O 1.87, O 1.92, O 1.98, O 2.30, O 2.31", "next_site_eV": 3.09, "neighbours_there_Å": "O 1.91, O 1.93, O 1.94, O 2.01", "guest_moves_Å": 1.8, "film's_largest_move_Å": 0.9}, {"top_eV": 3.52, "neighbours_at_the_top_Å": "O 1.95, O 1.99, O 2.00, O 2.01, O 2.17, O 2.20", "next_site_eV": 2.5, "neighbours_there_Å": "O 1.89, O 2.00, O 2.00, O 2.03, O 2.06, O 2.17", "guest_moves_Å": 0.4, "film's_largest_move_Å": 1.1, "lesser_sites_passed": 1}, {"top_eV": 3.96, "neighbours_at_the_top_Å": "O 1.82, O 1.97, O 1.97, O 2.06", "next_site_eV": 1.47, "neighbours_there_Å": "O 1.98, O 1.99, O 2.03, O 2.03, O 2.04", "guest_moves_Å": 5.0, "film's_largest_move_Å": 2.1, "lesser_sites_passed": 7}, {"top_eV": 2.15, "neighbours_at_the_top_Å": "O 1.91, O 1.92, O 1.97, O 2.12", "next_site_eV": 1.82, "neighbours_there_Å": "O 1.95, O 1.97, O 2.01, O 2.06, O 2.19", "guest_moves_Å": 1.7, "film's_largest_move_Å": 1.0, "lesser_sites_passed": 1}], "film's_bonds_changed_at_the_end": {"broken": {"Sn–O": 15}, "made": {"Sn–O": 12}}, "lasting_change_in_the_film_eV": 1.05}}}, "doubts": ["Some of these results are doubtful; see the notes after them."], "notes_on_the_results": {"doubts": ["At the lowest site in cell 2, in PBEsol, an electron lies in the film, away from the guest.", "At the lowest site in cell 2, the state in PBEsol has a moment of about 1 μB, but the structure was found with 2.", "At the lowest site in cell 2, the program questions the state or energy in PBEsol (changed_orbitals).", "At the highest top in cell 2, the program questions the state or energy in PBEsol (changed_orbitals).", "In cell 2 the guest leaves the film damaged, so a lower way probably exists, which may be a collective one."]}, "run_times": ["further relaxations at one charge, in r²SCAN at the searches' cutoff, in our DFT code, 2 runs (106 atoms): 115 to 136 s each on one H100.", "a stretch of the search for hops, in r²SCAN at the searches' cutoff, in our DFT code, 10 runs (106 atoms): 667 to 4,223 s each on one H100.", "searches for saddles and their ends with a learned potential, and not DFT, 8 runs (106 atoms): 287 to 673 s each on one shared H100.", "saddles from proposed paths, in r²SCAN at the searches' cutoff, in our DFT code, 4 runs (106 atoms): 217 to 573 s each on one H100.", "bands that could complete a lower chain, in r²SCAN at the searches' cutoff, in our DFT code, 3 runs (106 atoms): 28 to 113 s each on one H100.", "relaxations of the film with the guest taken out, in r²SCAN at the searches' cutoff, in our DFT code, 4 runs (105 atoms): 114 to 463 s each on 4 vCPUs (AMD EPYC, AMD EPYC 9755).", "single points in r²SCAN, with the search for lower states, in our DFT code, 9 runs (105 to 106 atoms): 53 to 1,043 s each on 8 vCPUs (AMD EPYC 9755).", "single points in r²SCAN, then r²SCAN+rVV10, then PBEsol, with the search for lower states, in our DFT code, 5 runs (106 atoms): 218 to 817 s each on 8 vCPUs (AMD EPYC 9755).", "single points in HSE06, then DD-PBE0, with the search for lower states, in our DFT code, 5 runs (106 atoms): 27 to 67 s each on one H100."]}